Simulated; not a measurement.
{"formula": "Ag3Bi3SnSe8", "space_group": "R-3m", "property": "band gap", "method": {"name": "HSE06, without phonons or spin–orbit coupling, but for the values that name the coupling", "program": "dft", "known_error": "In our tests on 80 compounds of Cu or Ag, HSE06 missed the measured gap by 0.35 eV on average, and was usually too narrow."}, "notes": ["The change that spin–orbit coupling makes to the gap is from HSE06 made self-consistent with it.", "Coordinates of k are in the reciprocal axes of the conventional cell.", "The remaining notes are on the crystal's structure and ground state.", "r²SCAN+rVV10 puts Cu's and Ag's filled d levels too high, so such a compound's gap is typically 0.6 to 1.1 eV too narrow, and can close."], "values": {"band_gap_eV": 0.44, "gap_type": "indirect", "valence_top_at": "zone-boundary point k = (0, 0.5, 1)", "conduction_bottom_at": "Γ", "least_direct_gap_eV": 1.04, "least_direct_gap_at": "Γ", "band_gap_with_spin_orbit_eV": 0.43, "least_direct_gap_with_spin_orbit_eV": 0.96}, "structure": {"cell": {"a": 8.208, "c": 19.684}, "sites": [["Ag", "9d", 0.5, 0, 0.5], ["Bi", "9e", 0.5, 0, 0], ["Sn", "3a", 0, 0, 0], ["Se", "6c", 0, 0, 0.2458], ["Se", "18h", 0.1549, 0.8451, 0.0832]], "relaxed_in": "r²SCAN+rVV10", "starting_structure": "a calculated one from the Alexandria database"}, "ground_state": {"method": "r²SCAN+rVV10", "program": "dft", "energy_above_hull_meV_per_atom": 5, "band_gap_eV": 0.0, "band_gap_with_spin_orbit_eV": 0.0, "magnetic_order": "none"}, "run_times": {"this_property": ["HSE06 single point with band energies, 3 runs (15 atoms): from 18 s (16 k-points, bands at 1 k-point) to 76 s (50 k-points, bands at 2 k-points) on 16 vCPUs (AMD EPYC), summing to 2.1 min.", "HSE06 single point, 3 runs (15 atoms): from 20 s (16 k-points) to 30 s (50 k-points) on 16 vCPUs (AMD EPYC), summing to 71 s.", "HSE06+SOC single point with band energies, 2 runs (15 atoms, 3×3×3 k-mesh): 4.0 min (bands at 1 k-point) and 7.0 min (bands at 5 k-points) on 16 vCPUs (AMD EPYC).", "Together these used 3.8 vCPU-hours."]}}